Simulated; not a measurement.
{"formula": "TiRhIrCu", "space_group": "Pmmm", "property": "relaxed structure and formation energy", "method": {"name": "r²SCAN", "program": "dft", "known_error": "On alloys and other crystals with few anions or none in our tests, it missed measured formation enthalpies by 0.05 eV per atom and volumes by 1.5% on average. Its competing phases and elements may have used any of our builds. Put on one zero, their energies agreed within 0.13 meV per atom in nine of ten, but about one magnetic run in fifty ended in another state."}, "notes": ["A learned potential took the relaxation's first steps, and DFT finished it. No distortion of lower symmetry was looked for, except any that an order of spins or orbitals brings, so the crystal may be unstable against one.", "The values with spin–orbit coupling rest on a further run, with no atom moved and the spins started along c. All the others leave it out.", "The hull is built from a list of measured and predicted phases of these elements, in the same method. Most of those were relaxed by a learned potential and then loosely by DFT, which in a few left the potential's cell as it was.", "In our tests the cohesive energies of 22 transition metals missed by 0.4 eV per atom on average, and a compound carries its elements' errors in proportion.", "The states at the Fermi level are averaged over about 0.1 eV.", "The formation energy is relative to ω-Ti (lower in r²SCAN than its usual form), fcc Rh, fcc Ir and fcc Cu.", "Our list of phases has no other structure of this formula, so none was compared."], "caution": "Some of these results are doubtful; see the notes after them.", "structure": {"cell": {"a": 3.529, "b": 3.914, "c": 3.928}, "sites": [["Ti", "1a", 0, 0, 0], ["Rh", "1f", 0.5, 0.5, 0], ["Ir", "1d", 0.5, 0, 0.5], ["Cu", "1g", 0, 0.5, 0.5]], "relaxed_in": "r²SCAN", "before_relaxation": {"source": "a calculated one from the Alexandria database", "space_group": "Pmmm", "cell": {"a": 3.584, "b": 3.942, "c": 3.947}, "sites": [["Ti", "1a", 0, 0, 0], ["Rh", "1f", 0.5, 0.5, 0], ["Ir", "1d", 0.5, 0, 0.5], ["Cu", "1g", 0, 0.5, 0.5]]}}, "values": {"formation_energy_eV_per_atom": -0.574, "energy_above_hull_meV_per_atom": 49, "cohesive_energy_eV_per_atom": 5.86, "band_gap_eV": 0.0, "states_at_fermi_level_per_eV_per_atom": 0.81, "unenhanced_sommerfeld_coefficient_mJ_per_K2_per_mol_of_atoms": 1.9, "density_g_per_cm3": 12.44, "volume_Å3_per_atom": 13.56, "magnetic_order": "ferromagnetic", "kind_of_order_is_decided_in_this_method": false, "net_moment_μB_per_formula_unit": 0.3, "formation_energy_with_spin_orbit_eV_per_atom": -0.57, "band_gap_with_spin_orbit_eV": 0.0, "states_at_fermi_level_with_spin_orbit_per_eV_per_atom": 0.87, "dimensions_of_bonding": 3, "is_polar": false, "nearest_neighbours_Å": {"Ir–Cu": 2.64, "Ti–Rh": 2.64}, "neighbours": {"Ti": "4 Rh at 2.64 Å, 4 Ir at 2.64 Å and 4 Cu at 2.77 Å [cuboctahedron]", "Rh": "4 Ti at 2.64 Å, 4 Cu at 2.64 Å and 4 Ir at 2.77 Å [cuboctahedron]", "Ir": "4 Cu at 2.64 Å, 4 Ti at 2.64 Å and 4 Rh at 2.77 Å [cuboctahedron]", "Cu": "4 Ir at 2.64 Å, 4 Rh at 2.64 Å and 4 Ti at 2.77 Å [cuboctahedron]"}, "shortest_distances_of_other_pairs_Å": {"Ti–Ti": 3.53, "Rh–Rh": 3.53, "Ir–Ir": 3.53, "Cu–Cu": 3.53}, "lowest_mixture_of_other_formulas": [{"formula": "Ti2Rh3Cu", "space_group": "P-3m1", "share_of_atoms": 0.5, "formation_energy_eV_per_atom": -0.725, "structure_is_from": "Alexandria"}, {"formula": "TiIr3", "space_group": "Pm-3m", "share_of_atoms": 0.333, "formation_energy_eV_per_atom": -0.782, "structure_is_from": "the Materials Project"}, {"formula": "Cu", "share_of_atoms": 0.167}], "energy_above_that_mixture_meV_per_atom": 49}, "notes_on_the_results": {"notes": ["The magnetic order is undecided, since the lowest states are too close to rank with confidence. DFT often gives a metal weak moments that the real one lacks, so this one's may not be real."]}, "run_times": {"relaxation_and_ground_state": ["The learned potential PET-MAD, first guess at the structure, which DFT may not use (4 atoms): 10 s on 4 vCPUs (Intel Xeon).", "r²SCAN single point, 26 runs: from 5 s (4 atoms, 640 k-points, light settings) to 42 s (8 atoms, 294 k-points, spin-polarised, light settings) on 4 vCPUs (AMD EPYC), summing to 6.7 min.", "r²SCAN relaxation (4 atoms, 672 k-points, 6 steps): 15 s on 4 vCPUs (AMD EPYC).", "r²SCAN relaxation, 4 runs (4 atoms, 3,744 k-points): from 14 s (4 steps) to 26 s (spin-polarised, 5 steps) on 16 vCPUs (AMD EPYC), summing to 74 s.", "r²SCAN single point with band energies (4 atoms, 3,744 k-points, bands at 618 k-points, spin-polarised): 21 s on 16 vCPUs (AMD EPYC).", "r²SCAN single point with density of states (4 atoms, 2,662 k-points, spin-polarised): 18 s on 16 vCPUs (AMD EPYC).", "r²SCAN+SOC single point with density of states (4 atoms, 2,662 k-points): 40 s on 16 vCPUs (AMD EPYC).", "Together these used 69 vCPU-minutes."]}}